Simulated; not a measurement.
{"formula": "Sc6PdSb2", "space_group": "P-62m", "property": "plasma frequency and Fermi velocity", "method": {"name": "r²SCAN", "program": "The DFT code and BoltzTraP2 26.3.1", "known_error": "In our tests on 28 metals, its plasma frequencies missed the measured ones by 13% in the median and were mostly too high, most of all in the magnets Fe and FeSn, at 1.7 and 2.6 times the measured."}, "notes": ["BoltzTraP2 interpolated the bands from 108 irreducible k-points. The sums over the Fermi surface are at 300 K, without spin–orbit coupling. The plasma frequency is Drude's, unscreened. All electrons are taken to have one mean free path λ, which isn't calculated. Correlations that make electrons heavier are left out.", "These are the figures of the magnetic order that is given, and can change much with that order.", "The remaining notes are on the crystal's structure and ground state.", "r²SCAN can give a metal moments that are too large, or that the real one lacks, and can choose the wrong order."], "values": {"plasma_frequency_eV": 2.23, "rms_fermi_velocity_1e5_m_per_s": 2.46, "resistivity_times_mean_free_path_1e-16_ohm_m2": 25.6, "lowest_plasma_frequency_eV": 1.47, "highest_plasma_frequency_eV": 3.25, "resistivity_times_mean_free_path_along_best_axis_1e-16_ohm_m2": 12.8, "resistivity_times_mean_free_path_along_worst_axis_1e-16_ohm_m2": 51.2, "spin_polarisation_of_current_percent": 50}, "structure": {"cell": {"a": 7.748, "c": 3.915}, "sites": [["Sc", "3f", 0.4023, 0, 0], ["Sc", "3g", 0.7564, 0, 0.5], ["Pd", "1a", 0, 0, 0], ["Sb", "2d", "1/3", "2/3", 0.5]], "relaxed_in": "r²SCAN", "starting_structure": "a calculated one from the Alexandria database"}, "ground_state": {"method": "r²SCAN", "program": "dft", "energy_above_hull_meV_per_atom": 28, "magnetic_order": "ferromagnetic"}, "notes_on_the_results": {"notes": ["The plasma frequency is 1.47 eV in the ab plane and 3.25 along c, with a root mean square of 2.23.", "The resistivity times λ is 51.2 × 10⁻¹⁶ Ω m² in the ab plane and 12.8 along c, with a harmonic mean of 25.6.", "The mean plasma frequency is 1.93 eV for the majority spin and 1.11 eV for the minority spin, which add in squares. In these sums the two spins have 0.46 and 0.25 states per eV and atom, with root-mean-square velocities of 2.65 and 2.06 × 10⁵ m/s. With one relaxation time, the current's spin polarisation is 50%, in favour of the majority spin."]}, "run_times": {"this_property": ["r²SCAN single point with band energies, 3 runs (9 atoms, 624 k-points, spin-polarised): from 26 s (bands at 49 k-points) to 57 s (bands at 320 k-points) on 16 vCPUs (AMD EPYC), summing to 1.9 min.", "BoltzTraP2, band interpolation and Boltzmann transport, 2 runs (9 atoms, 14 bands): 3 s (49 irreducible k-points) and 4 s (108 irreducible k-points) on 4 vCPUs (Intel Xeon).", "Together these used 30 vCPU-minutes."]}}